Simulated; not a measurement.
{"formula": "SrZn2Ge2", "space_group": "I4/mmm", "property": "Seebeck coefficient against doping and temperature", "of": {"carriers": "electrons"}, "method": {"name": "Boltzmann equation at a constant relaxation time, on r²SCAN's bands with spin–orbit coupling", "program": "The DFT code and BoltzTraP2 26.3.1", "known_error": "In our tests on six undoped semimetals at 300 K, it had the wrong sign in four, and missed the measured coefficients by 9 to 177 μV/K. In later tests with the DFT code on ScAs and WSi₂, whose bands overlap by over 1 eV, it had the right signs, and missed their small coefficients by up to 7 μV/K. Our only test on a doped crystal whose bands overlap by over 0.1 eV in r²SCAN was Cu₃SbSe₄, which is really a semiconductor, and there it missed measured coefficients by up to 340 μV/K."}, "notes": ["Each mass is that of one parabolic band with as many electrons and the same conductivity or Seebeck coefficient. Those are of the electrons alone, and count the undoped crystal's own among them.", "The values without an axis are for grains of all orientations side by side.", "While one sign of carrier conducts, the coefficient depends on how the relaxation time changes with energy, and not on its length. The second set of values has scattering in proportion to the density of states, which in doped crystals missed measurements by more, nearly always falling short, and sometimes had the wrong sign. Among undoped semimetals it had the measured sign in CoSi, NbP, NbAs, TaAs and ScAs, but on r²SCAN's bands not in Fe₂VAl.", "Doping only moves the Fermi level in the static crystal's bands, which is crude at 10²¹ per cm³. Phonon drag and polarons are left out, and whether the crystal can be so doped or so heated isn't calculated."], "caution": "Some of these results are doubtful; see the notes after them.", "values": {"seebeck_coefficient_microvolt_per_K": null}, "structure": {"cell": {"a": 4.394, "c": 10.498}, "sites": [["Sr", "2a", 0, 0, 0], ["Zn", "4d", 0, 0.5, 0.25], ["Ge", "4e", 0, 0, 0.3794]], "relaxed_in": "r²SCAN", "starting_structure": "a calculated one from the Materials Project"}, "ground_state": {"method": "r²SCAN", "program": "dft", "energy_above_hull_meV_per_atom": 0, "magnetic_order": "none"}, "notes_on_the_results": {"notes": ["The interpolation misses further points by about 18 meV and puts a band edge 60 meV beyond every calculated level, which is more than our check allows. So the figures are only a guide, and aren't counted as this crystal's values.", "The undoped crystal's own electrons and holes change the coefficient by 10 μV/K or more up to 10²¹ per cm³ at 300 K, up to 10²¹ at 600 K and up to 10²¹ at 900 K, and the second set's often at heavier doping and lower temperature too. Those values, of which some even have their sign reversed, hang on the overlap, and on giving electrons and holes the same relaxation time. r²SCAN can close a real gap.", "The bands have an overlap of 0.92 eV, against an overlap of 0.81 eV without spin–orbit coupling. A narrow gap or an overlap can change much with the method, and these results with it.", "Within 0.3 eV of their bottom, the conduction bands have minima at a point near k = (0, 0, 0.12) (2 valleys). Here k is in the reciprocal axes of the conventional cell. Valleys with a barrier of under 15 meV between them count as one.", "BoltzTraP2 interpolated the bands from 768 k-points that symmetry leaves distinct, and misses further points in and around the overlap by about 18 meV.", "If the real crystal has a gap, even HSE06 may leave it too narrow or closed, since the structure was relaxed without one, which can move the bonds that set it.", "The undoped values hang on the overlap, and the coefficient above all on the assumption that electrons and holes have the same relaxation time.", "The highest power factor is sought among the dopings of 10¹⁷ to 10²¹ per cm³ that give the coefficient the carriers' own sign, and leave the Fermi level within 0.5 eV of the overlap. At 300, 600 and 900 K it is still rising at one of those limits. At 300, 600 and 900 K its coefficient is under 100 μV/K in size, so the carriers' own conduction of heat would leave a poor thermoelectric."]}, "run_times": {"this_property": ["r²SCAN+SOC single point with band energies, 4 runs (5 atoms, 512 k-points): from 10 s (bands at 48 k-points) to 20 s (bands at 258 k-points) on 16 vCPUs (AMD EPYC), summing to 66 s.", "BoltzTraP2, band interpolation and Boltzmann transport (5 atoms, 6 bands, 768 irreducible k-points): 29 s on 4 vCPUs (AMD EPYC).", "BoltzTraP2, band interpolation and search for valleys (5 atoms, 6 bands, 768 irreducible k-points): 26 s on 4 vCPUs (AMD EPYC).", "Together these used 21 vCPU-minutes."]}}